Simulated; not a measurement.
{"formula": "Ba2Cu2AsP", "space_group": "P-6m2", "property": "electron–phonon coupling and superconductivity", "method": {"name": "An attempt at harmonic phonons and their coupling to the electrons by linear response in r²SCAN, without spin–orbit coupling, and then at the isotropic Eliashberg equations, with an assumed μ* of 0.13, the conventional value (arXiv:cond-mat/9604124), which we take at the phonons' root mean square energy", "program": "dft"}, "notes": ["The DFT code relaxed the crystal again in r²SCAN, where its volume is the same. Linear response gave its harmonic phonons and their coupling to the electrons, on a mesh that stands for a supercell 13 Å wide. The electrons' smearing of 0.4 eV, with which the phonons were calculated, can hide a weak charge-density wave. For the sums over the Fermi surface, the phonons and their coupling were interpolated onto a much denser mesh.", "With an eighth of the points on the mesh for the Fermi surface, λ comes out within 1%. The full mesh's density of states is within 3% of the converged one. The phonons' own mesh wasn't refined. At q = (0.5, 0, 0) and q = (0.5, 0, 0.5) in the reciprocal axes of the cell that is given, where a distortion would double the primitive cell, the phonons are merely interpolated, so an instability there could be missed."], "caution": "Some of these results are doubtful; see the notes after them.", "values": {"electron_phonon_coupling_lambda": null, "superconducting_temperature_K": null}, "structure": {"cell": {"a": 4.264, "c": 9.234}, "sites": [["Ba", "2g", 0, 0, 0.246], ["Cu", "1c", "1/3", "2/3", 0], ["Cu", "1f", "2/3", "1/3", 0.5], ["As", "1d", "1/3", "2/3", 0.5], ["P", "1e", "2/3", "1/3", 0]], "relaxed_in": "r²SCAN", "starting_structure": "a calculated one from the Open Quantum Materials Database"}, "ground_state": {"method": "r²SCAN", "program": "dft", "energy_above_hull_meV_per_atom": 6, "magnetic_order": "none"}, "notes_on_the_results": {"notes": ["No value is given. It is a semimetal or a poor metal, with a plasma energy of 1.2 eV in r²SCAN, whose few carriers depend too much on the functional and the mesh.", "The run's numbers follow all the same. They may be far off.", "Coupling: λ = 0.14, with 0.10 states per eV per atom at r²SCAN's Fermi level. The phonons that couple have a logarithmic mean of 13.1 meV and a root mean square of 16.5 meV, so λ⟨ω²⟩ = 37 meV². That product goes inversely as the mass of the atoms that move, so it weighs light atoms most, and compares the strength of scattering only between crystals of like masses. The highest phonon is 33.5 meV.", "Phonons under 14.1 meV give half of λ. By wavevector, the 6% of the zone that couples most strongly gives half. The three lowest of the 18 branches give 19%. By the atoms that move, Ba gives 0.05, Cu gives 0.04, As gives 0.03 and P gives 0.02.", "Transition: the isotropic Eliashberg equations give none down to 0.1 K with an assumed repulsion of μ* = 0.13, or even 0.10.", "The coupling makes the electrons 1 + λ = 1.14 times as heavy, and with that their heat capacity over the temperature is γ = 1.68 mJ/(mol K²) per formula unit. The bands alone give a plasma energy of E = 1.2 eV and a Fermi speed of v = 0.36 × 10⁶ m/s, in the mean over directions. With no isotropic transition, no gap, penetration depth or coherence length is given."], "on_the_method": {"known_error": "In our tests on 39 superconductors it gave 0.3 to 5.5 times the measured transition temperature, and typically 1.3 times, on 20 its λ was typically 1.5 times the value inferred from experiment, and a few metals that hardly superconduct, or don't, got transitions of up to 12 K. Those runs had passed the checks that this one failed."}}, "run_times": {"this_property": ["r²SCAN single point, 2 runs (6 atoms): 5 s (81 k-points) and 11 s (864 k-points) on 4 vCPUs (AMD EPYC).", "r²SCAN relaxation (6 atoms, 324 k-points, 2 steps): 9 s on 4 vCPUs (AMD EPYC).", "r²SCAN DFPT electron–phonon coupling with its ground state, Boltzmann resistivity and Eliashberg equations (6 atoms, 486 k-points, 18-point q-mesh, 9,216-point fine k- and q-mesh): 11 min on 60 vCPUs (Intel Xeon).", "Together these used 11 vCPU-hours."]}}